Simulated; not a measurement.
{"formula": "C3H9ClOPdS", "space_group": "P2_1/c", "property": "band gap", "method": {"name": "HSE06, without phonons or spin–orbit coupling, but for the values that name the coupling", "program": "dft", "known_error": "In our tests on crystals of molecules or rare-gas atoms, HSE06's gap was 2 to 4.6 eV narrower than our G₀W₀'s and 3.8 narrower than one measured band gap, though 0.3 above one edge of absorption."}, "notes": ["If this gap lies between the filled and the empty d levels of Pd, excitations within that shell can absorb light far below it.", "Coordinates of k are in the reciprocal axes of the conventional cell."], "structure": {"cell": {"a": 8.941, "b": 7.394, "c": 11.311, "beta": 117.02}, "sites": [["Pd", "4e", 0.0498, 0.2083, 0.0895], ["H", "4e", 0.0431, 0.5969, 0.7628], ["H", "4e", 0.0579, 0.0341, 0.4014], ["H", "4e", 0.2143, 0.6316, 0.9247], ["H", "4e", 0.2193, 0.6551, 0.1688], ["H", "4e", 0.2095, 0.5734, 0.3146], ["H", "4e", 0.3116, 0.242, 0.4116], ["H", "4e", 0.4094, 0.6175, 0.3171], ["H", "4e", 0.4103, 0.0946, 0.3414], ["H", "4e", 0.4889, 0.6981, 0.5805], ["C", "4e", 0.0814, 0.598, 0.8695], ["C", "4e", 0.2803, 0.572, 0.2577], ["C", "4e", 0.3909, 0.2346, 0.3617], ["O", "4e", 0.4026, 0.1517, 0.6432], ["S", "4e", 0.2898, 0.152, 0.7064], ["Cl", "4e", 0.1986, 0.5385, 0.5378]], "relaxed_in": "r²SCAN+rVV10", "starting_structure": "a measured one from the Crystallography Open Database"}, "values": {"band_gap_eV": 4.15, "gap_type": "direct", "valence_top_at": "zone-boundary point k = (0.5, 0, 0)", "conduction_bottom_at": "zone-boundary point k = (0.5, 0, 0)", "least_direct_gap_eV": 4.15, "band_gap_with_spin_orbit_eV": 4.13}, "ground_state": {"method": "r²SCAN+rVV10", "program": "dft", "energy_above_hull_meV_per_atom": 192, "band_gap_eV": 2.99, "magnetic_order": "none"}, "notes_on_the_results": {"notes": ["The gap with spin–orbit coupling is HSE06's, less the 0.02 eV that the coupling takes from the gap in r²SCAN on this structure."]}, "run_times": {"this_property": ["HSE06 single point with band energies (64 atoms, 18 k-points, bands at 6 k-points): 65 s on 32 vCPUs (Intel Xeon).", "r²SCAN single point, 2 runs (64 atoms): 11 s (18 k-points) and 30 s (72 k-points) on 16 vCPUs (Intel Xeon).", "r²SCAN single point with band energies, 3 runs (64 atoms, 18 k-points): from 20 s (bands at 17 k-points) to 46 s (bands at 46 k-points) on 16 vCPUs (Intel Xeon), summing to 92 s.", "r²SCAN+SOC single point with band energies (64 atoms, 18 k-points, with a search for the band edges over many further k-points): 51 s on 16 vCPUs (Intel Xeon).", "Together these used 84 vCPU-minutes.", "Of these, the runs added for a study of the band edges with spin–orbit coupling (methods run: r²SCAN, r²SCAN+SOC) used 49 vCPU-minutes.", "A calculation may also rest on runs that weren't added for it."]}}